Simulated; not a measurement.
{"formula": "NbSi2", "space_group": "P6_222", "property": "barrier to an atom's migration", "of": {"atom": "Si", "mechanism": "interstitial", "path": "the easiest"}, "method": {"name": "r²SCAN in a supercell, on paths from nudged elastic bands in the learned potential PET-MAD", "program": "The DFT code, with UPET 0.3.1 and ASE 3.30 for the paths"}, "notes": ["The barrier is the least energy, above the lowest form of one isolated interstitial, at which the hops that were found join into an endless path. The energy to make the interstitial, its binding to other defects, and zero-point motion are left out.", "The supercell has 72 atoms and repeats every 9.6 Å, with the crystal's lattice held. The interstitial is neutral, since the crystal is a metal.", "The potential's own values, the hops' lengths and the size corrections come from structures that the learned potential PET-MAD relaxed and DFT didn't. The potential was trained on r²SCAN.", "Each energy has its own size correction, for the strain between the defect and its periodic copies, which the potential finds in a cell of 216 atoms.", "The atoms may move in turn, so at the saddle the one that moves farthest needn't be in the bottleneck.", "The limiting hop is that of DFT's path, and needn't be the one that sets the potential's own barrier.", "Fixed settings of the search for hops, unless a run says otherwise: BFGS relaxes the defect's forms to 0.015 eV/Å or for 150 steps, whichever comes first. A band starts with 5 to 9 images between its ends, and has springs of 1 eV/Å² and the improved tangent. FIRE moves it to 0.3 eV/Å or for 25 steps, and then, with its top image climbing and looser limits for the others, to 0.04 eV/Å or for 80 steps. A band that passes a resting place is split there. A top image that hasn't settled is then moved on its own, by BFGS. A hop is given up if its ends relax to other places, if over 0.12 eV/Å is left on its top image, or if an atom jumps over 2.2 Å between images. In a larger cell BFGS relaxes each form and saddle to 0.01 eV/Å or for 110 steps, with a saddle kept from moving along its band. Any band still running 120 minutes into the search is stopped, and so is any relaxation at 180 minutes.", "Fixed settings of DFT's correction of a hop: it takes up to 10 quasi-Newton steps, which start from the potential's force constants and move no atom over 0.2 Å. They end once the next is predicted to change the energy by under 0.02 eV, or 0.06 after the last that is allowed, and that change is added. A saddle whose first forces reach 0.15 eV/Å (rms) is also tested by a step off it, if any step is left."], "caution": "Some of these results are doubtful; see the notes after them.", "values": {"barrier_eV": 0.53, "path_crosses_the_crystal": "in all three directions", "hops_calculated_in_DFT": [{"between": "form B and form B", "atoms_move_by_Å": [1.8, 1.79], "saddle_above_the_lowest_form_eV": 0.53}, {"between": "form A and form B", "atoms_move_by_Å": [1.79, 1.71], "saddle_above_the_lowest_form_eV": 0.55}], "energy_above_the_lowest_form_eV": {"form A": 0.0, "form B": 0.4}, "neighbours_of_the_atom_that_moves_farthest": {"at_the_limiting_saddle": "4 Si at 2.21 to 2.33 Å and 4 Nb at 2.52 to 2.76 Å", "nearest_other_atom_there": "Nb at 3.03 Å", "nearest_Si_when_it_is_on_its_lattice_site": "5 at 2.56 to 2.84 Å"}, "size_correction_in_the_barrier_eV": -0.01, "by_the_learned_potential_alone": {"barrier_eV": 0.4, "energies_along_the_limiting_hop_without_size_correction_eV": [0.33, 0.37, 0.43, 0.4, 0.39, 0.42, 0.44, 0.38, 0.34], "limiting_hop_bows_by_Å": 0.2}}, "structure": {"cell": {"a": 4.796, "c": 6.579}, "sites": [["Nb", "3c", 0.5, 0, 0], ["Si", "6i", 0.1584, 0.3168, 0]], "relaxed_in": "r²SCAN", "starting_structure": "a measured one from the Crystallography Open Database"}, "ground_state": {"method": "r²SCAN", "program": "dft", "energy_above_hull_meV_per_atom": 0, "magnetic_order": "none"}, "notes_on_the_results": {"notes": ["As the potential relaxes it, without DFT, the interstitial can rest in several forms. Form A is at (0.00, 0.00, 0.17), with 4 Si at 2.22 Å and 4 Nb at 2.65 Å. Form B, which is 0.32 eV higher, is at (0.00, 0.50, 0.17), with 4 Si at 2.22 Å and 4 Nb at 2.61 Å.", "In the potential, and before any correction for the cell's size, the limiting hop has a resting place on the way, 0.04 eV below the saddle.", "On the potential's interstitial and saddle, r²SCAN found forces of 0.13 eV/Å (rms). Relaxing them in r²SCAN moved atoms by up to 0.09 Å. That took 1 step for the interstitial and 1 step for the saddle.", "In the supercell the potential has 0.43 eV for the saddle that limits its own easiest path, and on the same structures, with no atom moved, a second potential, PET-OMat, has 0.33 eV.", "The search follows a limited number of forms and hops, and can miss a lower path. Of 6 candidate hops, 4 were followed to a saddle, and 2 of those proved to be several hops in a row."]}, "run_times": {"this_property": ["The learned potential PET-MAD, relaxations and nudged elastic bands for an interstitial's hops (73 atoms, at least 4 paths, minima and saddles relaxed again with 217 atoms): 4.2 min on 16 vCPUs (AMD EPYC).", "The learned potential PET-MAD, finite-difference Hessian to precondition DFT's steps, 4 runs (73 atoms): 64 to 78 s each on 4 vCPUs (AMD EPYC), summing to 4.8 min.", "r²SCAN single point, 8 runs (73 atoms, 100 k-points): 67 s to 2.7 min each on 16 vCPUs (AMD EPYC), summing to 16 min.", "Together these used 5.6 vCPU-hours."]}}